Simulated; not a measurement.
{"material": "amorphous Sb₂₀Ge₁₄Se₅₀Te₁₆", "nominal_atomic_percent": {"Ge": 14.0, "Sb": 20.0, "Se": 50.0, "Te": 16.0}, "how_its_cells_were_made": "A learned potential (a NEP) cooled 6 melts of about 100 atoms (starting temperature 1200 K) at 0.7 K/ps, under 0.3 GPa, and another, PET-MAD, annealed them. VASP, in r²SCAN+rVV10 without spin, then relaxed each glass's atoms and volume at 0 K. The melts were cooled under a load, which was chosen to bring six trial glasses near their measured densities. So fast a quench leaves more disorder than a real glass has, and the composition may really crystallise or unmix.", "cell": "Number 3 of 6. One cell's values scatter about the glass's.", "atoms_in_the_cell": {"Ge": 14, "Sb": 20, "Se": 50, "Te": 16}, "structure": {"method": "A learned potential's quench, last relaxed in r²SCAN+rVV10 by our DFT code.", "cubic_cell_side_angstrom": 14.684, "positions_angstrom": {"Ge": [[8.93, 1.18, 1.04], [0.92, 13.72, 8.89], [12.18, 1.31, 10.7], [10.11, 12.33, 5.78], [9.82, 3.51, 8.74], [6.49, 0.72, 2.98], [6.15, 3.78, 9.16], [4.77, 10.14, 6.34], [2.2, 7.98, 12.58], [1.43, 4.42, 1.29], [12.79, 5.04, 7.72], [12.01, 12.73, 9.31], [5.12, 7.24, 4.41], [11.02, 2.48, 1.46]], "Sb": [[4.58, 13.32, 8.32], [13.43, 3.26, 3.74], [2.32, 8.01, 9.18], [9.94, 6.36, 1.2], [4.59, 10.66, 12.89], [3.95, 4.07, 3.6], [1.09, 12.84, 13.34], [13.4, 6.74, 13.54], [0.47, 1.57, 8.02], [8.38, 11.99, 8.89], [2.18, 14.34, 5.11], [6.99, 1.18, 12.02], [3.71, 10.71, 3.26], [3.91, 1.24, 0.37], [9.64, 8.8, 13.14], [7.42, 3.71, 5.7], [13.74, 2.02, 13.66], [13.76, 12.17, 5.2], [11.08, 7.41, 9.96], [10.44, 9.88, 2.93]], "Se": [[12.96, 1.25, 2.05], [1.51, 0.2, 0.24], [6.27, 11.0, 0.19], [3.04, 6.18, 4.88], [10.72, 3.81, 3.37], [6.51, 5.43, 3.62], [9.69, 7.5, 3.52], [4.54, 14.24, 2.35], [0.74, 12.79, 3.36], [10.27, 2.81, 10.96], [6.02, 1.53, 5.15], [6.61, 13.46, 10.13], [4.44, 8.05, 13.27], [14.18, 12.12, 10.03], [1.56, 2.63, 2.87], [11.58, 13.34, 4.25], [6.14, 8.22, 6.31], [9.04, 0.39, 13.5], [13.86, 11.89, 0.21], [11.82, 8.08, 0.49], [14.5, 0.61, 5.68], [1.6, 6.28, 11.03], [2.67, 9.56, 5.37], [12.09, 0.26, 8.5], [8.48, 14.15, 2.67], [5.19, 8.67, 2.53], [1.03, 4.11, 13.68], [9.32, 5.81, 8.22], [8.67, 13.78, 6.93], [7.83, 2.21, 8.25], [5.51, 4.77, 7.1], [5.32, 11.98, 4.93], [2.61, 11.14, 14.51], [10.22, 6.38, 12.18], [12.85, 5.54, 10.03], [2.09, 9.84, 11.02], [8.04, 7.87, 0.23], [8.86, 10.55, 4.84], [3.63, 5.32, 1.34], [12.36, 14.54, 12.51], [11.59, 3.02, 7.23], [0.82, 7.98, 14.51], [0.23, 4.92, 6.77], [1.95, 12.53, 7.06], [14.15, 2.58, 11.06], [6.99, 2.56, 1.52], [11.56, 3.61, 14.12], [5.15, 14.51, 13.27], [10.1, 12.8, 10.74], [4.86, 10.67, 8.62]], "Te": [[7.49, 5.32, 10.78], [3.13, 1.76, 7.24], [2.91, 13.7, 10.56], [11.38, 10.9, 7.57], [13.2, 9.67, 3.82], [14.27, 7.41, 5.67], [13.25, 8.94, 11.64], [4.11, 3.96, 12.89], [12.22, 11.09, 13.16], [4.14, 2.57, 10.35], [8.03, 11.71, 13.17], [11.47, 6.8, 6.39], [14.04, 5.64, 2.28], [6.89, 3.99, 13.19], [14.6, 8.99, 7.99], [7.55, 9.66, 11.35]]}}, "density": {"method": "The volume that VASP's r²SCAN+rVV10 gave after the learned potential's quench.", "known_error": "It was about 4% under the measured density in 32 chalcogenide glasses and films.", "g_per_cm3": 4.95}, "thermal_conductivity": {"method": "Calculated by the harmonic theory of Allen and Feldman, in r²SCAN+rVV10 without spin, by our plane-wave PAW DFT code. That relaxed the cell's atoms again at its volume, to 0.003 eV/Å, and found its force constants by perturbation theory, at 300 eV and Γ. They were interpolated to 4×4×4 wavevectors, with the long-ranged forces of the Born charges. A mode's diffusivity sums its couplings to the others by the heat flux, and we gave that sum's delta function a Gaussian's standard deviation of 0.34 meV, which is four spacings of the lower half of the modes. The modes have Bose–Einstein statistics, and the structure is frozen at every temperature. Anharmonicity, the long free paths of sound waves, any electrons' heat and a film's interfaces are left out.", "known_error": "It usually reads low, and it failed its check on changes. For about 35 chalcogenide glasses and films at room temperature, it gave a median of about 0.75 of the measured value, and 0.6 to 1.15 for eight in ten. Most bulk selenides read about 0.7, as did Ge₂Sb₂Te₅, the best-measured film, while one laboratory's films and two Te-rich glasses mostly read high. It followed the changes among bulk Ge–Ga–Se glasses, but among like tellurides it did worse than assuming none. Other temperatures are unchecked, and many such glasses soften or crystallise below 600 K.", "cautions": ["Some of these results are doubtful; see the notes after them."], "at_300_k_w_per_m_k": 0.145, "along_x_y_and_z_at_300_k_w_per_m_k": [0.183, 0.115, 0.138], "by_temperature_w_per_m_k": {"100 K": 0.134, "150 K": 0.14, "200 K": 0.143, "250 K": 0.144, "300 K": 0.145, "400 K": 0.146, "500 K": 0.146, "600 K": 0.146}, "notes_on_the_results": {"cautions": ["In this cell, some interpolated modes away from Γ are imaginary, and are left out."]}}, "dielectric_response": {"method": "Perturbation theory in r²SCAN+rVV10 by our DFT code, on one shifted k-point, with the ions' part from the harmonic modes at Γ. One soft mode can dominate that part in a cell.", "known_error": "These weren't checked against measurements, and defect levels in a quenched cell's gap can inflate them. In 99 chalcogenide cells the electronic constant was a median 6% above that of a method in VASP, and the static one 9%.", "electronic_dielectric_constant": 9.73, "static_dielectric_constant": 23.8, "mean_born_charges_e": {"Ge": 2.33, "Sb": 3.0, "Se": -1.76, "Te": -0.3}}, "run_times": ["r²SCAN+rVV10 relaxation, perturbation theory with a field and Allen–Feldman sums in our DFT code (100 atoms): 1,134 s on 16 vCPUs (AMD EPYC)."]}